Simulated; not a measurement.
{"formula": "La2Rh3Si5", "space_group": "Ibam", "property": "electric field gradients and quadrupole couplings", "method": {"name": "r²SCAN", "program": "dft", "known_error": "In our tests on 74 crystals, 83 quadrupole couplings of various elements lay typically 10% from the measured ones, and within 25% four times in five, though small ones can be far off."}, "notes": ["The gradients are for atoms at rest. Vzz is the tensor's principal value of largest size. A coupling is the size of eQVzz/h, for the isotope's tabulated quadrupole moment Q (Stone, IAEA, INDC(NDS)-0833, 2021). A site's number counts its element's sites in the structure's order."], "caution": "Some of these results are doubtful; see the notes after them.", "values": {"sites": {"La": {"Vzz_1e21_V_per_m2": 3.4, "asymmetry": 0.75, "Vzz_axis": "at 48° to its shortest bond (to Si)", "isotope": "139La", "quadrupole_coupling_size_MHz": 17.0, "highest_NQR_line_MHz": 3.42}, "Rh1": {"Vzz_1e21_V_per_m2": -7.05, "asymmetry": 0.03}, "Rh2": {"Vzz_1e21_V_per_m2": -3.31, "asymmetry": 0.89}, "Si1": {"Vzz_1e21_V_per_m2": 2.88, "asymmetry": 0.31}, "Si2": {"Vzz_1e21_V_per_m2": -3.17, "asymmetry": 0.68}, "Si3": {"Vzz_1e21_V_per_m2": -3.07, "asymmetry": 0.22}}}, "structure": {"cell": {"a": 10.027, "b": 11.903, "c": 5.866}, "sites": [["La", "8j", 0.2327, 0.3697, 0], ["Rh", "4a", 0, 0, 0.25], ["Rh", "8j", 0.1101, 0.6384, 0], ["Si", "4b", 0.5, 0, 0.25], ["Si", "8g", 0, 0.2261, 0.25], ["Si", "8j", 0.1492, 0.1075, 0]], "relaxed_in": "r²SCAN", "starting_structure": "a calculated one from the Materials Project"}, "ground_state": {"method": "r²SCAN", "program": "dft", "energy_above_hull_meV_per_atom": 0, "magnetic_order": "none"}, "notes_on_the_results": {"notes": ["At Rh1, Rh2, Si1, Si2 and Si3, a coarser mesh of k-points may change the gradient by up to a quarter, or by 0.04 × 10²¹ V/m² where it is small.", "Where the asymmetry is near 1, Vzz's sign and axis say little."]}, "run_times": {"this_property": ["r²SCAN single point with electric field gradients, 2 runs (20 atoms): 12 s (288 k-points) and 16 s (576 k-points) on 16 vCPUs (AMD EPYC)."]}}